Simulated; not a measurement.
{"formula": "LaCuAl", "space_group": "P2_1/c", "property": "electric field gradients and quadrupole couplings", "method": {"name": "r²SCAN", "program": "dft", "known_error": "In our tests on 74 crystals, 83 quadrupole couplings of various elements lay typically 10% from the measured ones, and within 25% four times in five, though small ones can be far off."}, "notes": ["The gradients are for atoms at rest. Vzz is the tensor's principal value of largest size. A coupling is the size of eQVzz/h, for the isotope's tabulated quadrupole moment Q (Stone, IAEA, INDC(NDS)-0833, 2021)."], "caution": "Some of these results are doubtful; see the notes after them.", "values": {"sites": {"La": {"Vzz_1e21_V_per_m2": 10.5, "asymmetry": 0.25, "isotope": "139La", "quadrupole_coupling_size_MHz": 52.1, "highest_NQR_line_MHz": 11.1}, "Cu": {"Vzz_1e21_V_per_m2": 6.39, "asymmetry": 0.03, "Vzz_axis": "at 81° to its shortest bond (to Al)", "isotope": "63Cu", "quadrupole_coupling_size_MHz": 34.0, "highest_NQR_line_MHz": 17.0}, "Al": {"Vzz_1e21_V_per_m2": -1.44, "asymmetry": 0.86, "isotope": "27Al", "quadrupole_coupling_size_MHz": 5.11, "highest_NQR_line_MHz": 1.38}}}, "structure": {"cell": {"a": 6.081, "b": 6.505, "c": 7.88, "beta": 122.04}, "sites": [["La", "4e", 0.2282, 0.1433, 0.4135], ["Cu", "4e", 0.3624, 0.5864, 0.3104], ["Al", "4e", 0.2413, 0.633, 0.5659]], "relaxed_in": "r²SCAN", "starting_structure": "a calculated one from the Alexandria database"}, "ground_state": {"method": "r²SCAN", "program": "dft", "energy_above_hull_meV_per_atom": 17, "magnetic_order": "none"}, "notes_on_the_results": {"notes": ["Among the atoms of Cu, Vzz lies along 2 different directions.", "By Löwdin's projections, Cu's d orbitals hold 9.68 electrons, and dxy + dx²−y² − (dxz + dyz)/2 − dz² is −0.02, with z along the axis of Vzz. These counts move charge from anions to cations, so they compare only between sites with like neighbours, and to about 0.03 electron. A positive imbalance makes Vzz more positive, but uneven p orbitals, which aren't counted, often outweigh it.", "At La and Al, a coarser mesh of k-points may change the gradient by up to a quarter, or by 0.04 × 10²¹ V/m² where it is small.", "Where the asymmetry is near 1, Vzz's sign and axis say little.", "The remaining notes are on the crystal's structure and ground state.", "Another structure of this formula, one built by analogy with a form of PrCuAl, in space group P-62m, lies 16 meV per atom below the crystal."]}, "run_times": {"this_property": ["r²SCAN single point with electric field gradients, 2 runs (12 atoms): 22 s (336 k-points) and 43 s (720 k-points) on 16 vCPUs (Intel Xeon).", "r²SCAN single point (12 atoms, 336 k-points): 25 s on 16 vCPUs (Intel Xeon).", "Together these used 24 vCPU-minutes."]}}